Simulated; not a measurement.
{"formula": "AgMo3O6(PO4)2", "space_group": "P2_1/m", "property": "refractive index and optical absorption", "method": {"name": "r²SCAN+U by independent particles, moved to HSE06's gap, without excitons, local fields, phonons or spin–orbit coupling", "program": "dft", "known_error": "We have no test on magnets, and in our tests on 54 other crystals with direct gaps over 1.2 eV, it missed the refractive index measured below the gap by 3% on average."}, "notes": ["Those differ slightly, which adds to the error of any difference between the runs, and can by itself fail a check.", "In a magnet one shift for all transitions is crude, and those within an ion's own shell, which colour many such crystals, are missing.", "The onsets share the error of HSE06's gap. In our one test on a magnet of a 4d or 5d metal HSE06's gap was about 2 eV wider than the measured one, and in 44 magnetic insulators of 3d metals it missed by 0.7 eV on average.", "The remaining notes are on the crystal's structure and ground state.", "The gap in r²SCAN+U may be too narrow, but a U on Mo or W can also open a gap in a crystal that is really a metal.", "r²SCAN+U can choose the wrong magnetic order, or give one to a crystal that really has none.", "A U can give moments to a compound with one d electron that really has none, as it does the metal SrVO₃, and VO₂, whose ions really pair."], "caution": "Some of these results are doubtful; see the notes after them.", "values": {"refractive_index_at_long_wavelengths": 2.14, "electronic_permittivity": 4.58, "refractive_index_at_589_nm": 2.34, "refractive_index_at_589_nm_by_polarisation": {"along b": 2.2, "at 42° from a": 2.2, "at 21° from c": 2.59}, "birefringence_at_long_wavelengths": 0.183, "birefringence_at_589_nm": 0.389, "abbe_number": null, "onset_of_direct_absorption_at_1_per_μm_eV": 2.35, "onset_above_band_gap_eV": 0.28, "onset_of_direct_absorption_at_10_per_μm_eV": 2.39, "direct_absorption_at_589_nm_per_μm": 0, "efficiency_of_an_ideal_solar_cell_0.5_μm_thick_by_direct_absorption_percent": 11.0}, "structure": {"cell": {"a": 8.147, "b": 6.404, "c": 10.541, "beta": 110.93}, "sites": [["Ag", "2e", -0.016, 0.25, 0.2333], ["Mo", "2e", 0.3292, 0.25, 0.8765], ["Mo", "2e", 0.7485, 0.25, 0.5059], ["Mo", "2e", 0.7647, 0.25, 0.8289], ["P", "2e", 0.3435, 0.25, 0.5607], ["P", "2e", 0.3775, 0.25, 0.1999], ["O", "2e", 0.2747, 0.25, 0.6782], ["O", "2e", 0.4452, 0.25, 0.0814], ["O", "2e", 0.5332, 0.25, 0.3329], ["O", "2e", 0.5443, 0.25, 0.6139], ["O", "2e", 0.5696, 0.25, 0.8836], ["O", "2e", 0.8736, 0.25, 0.7022], ["O", "2e", 0.9026, 0.25, 0.4345], ["O", "2e", 0.9369, 0.25, 0.9756], ["O", "4f", 0.2079, 0.0307, 0.8709], ["O", "4f", 0.2581, 0.06, 0.1906], ["O", "4f", 0.2693, 0.0594, 0.4706]], "relaxed_in": "r²SCAN+U (U = 2.7 eV on Mo)", "starting_structure": "a measured one from the Crystallography Open Database"}, "ground_state": {"method": "r²SCAN+U", "program": "dft", "energy_above_hull_meV_per_atom": 4, "magnetic_order": "ferromagnetic", "kind_of_order_is_decided_in_this_method": false}, "notes_on_the_results": {"notes": ["Every transition is moved up by 0.42 eV, which makes the least direct gap 2.35 eV, as in HSE06. The band gap in HSE06 is 2.07 eV, and without a phonon or the flip of a spin nothing is absorbed between the two.", "The transition across r²SCAN+U's least direct gap, at Γ, is forbidden or nearly so: its Kane energy 2|p|²/m is under 0.01 eV. The first transition at that point whose mean Kane energy is 1 eV or more lies 1.85 eV higher. But absorption is strong just above that gap, so the transition across the least direct gap doesn't describe the edge.", "Some polarisation reaches 1 per μm at 2.35 eV, and at 2.83 eV all of them do, a spread of 0.48 eV. The first polarisation lies at 12° from c and the last nearly perpendicular to the ab plane, 23° apart. In between, the strongest absorption falls back to 0.04 per μm, at 2.62 eV.", "Up to 9 eV, the mean ε₂, smoothed, has 5 peaks, of which the lowest in energy and the most prominent are 1.8 at 2.4 eV, 4.7 at 4.7 eV, 3.6 at 5.9 eV and 4.0 at 6.9 eV.", "The mean index doesn't rise from 656 nm to 486, where it is 2.27 and 1.91, so it has no Abbe number.", "Sunlight (AM1.5G) offers 13.0 mA/cm² above the band gap of 2.07 eV, of which a film 500 nm thick on a mirror, with no reflection at its front, absorbs 6.8 by direct transitions. With only the radiative loss of a perfect absorber with that gap, a film's efficiency would be 11.0%.", "HSE06 can hold up moments and open a false gap in a compound of a 4d or 5d metal that is really a metal, as many ruthenates and molybdates are.", "The remaining notes are on the crystal's structure and ground state.", "The magnetic order is undecided, since the lowest states are too close to rank with confidence.", "The gap depends on the order: in r²SCAN+U and on the same k-points, another state, with opposed spins and no net moment, has a gap that is 0.16 eV wider."]}, "run_times": {"this_property": ["HSE06 single point with band energies (40 atoms, 18 k-points, bands at 3 k-points, spin-polarised): 77 s on 32 vCPUs (AMD EPYC).", "PBEsol+U single point, 2 runs (40 atoms, 9 k-points, spin-polarised): 16 to 17 s each on 4 vCPUs (AMD EPYC).", "PBEsol+U search for the lowest filling of the orbitals (40 atoms, 9 k-points, spin-polarised, light settings): 85 s on 4 vCPUs (AMD EPYC).", "HSE06 single point with band energies (40 atoms, 18 k-points, bands at 3 k-points, spin-polarised): 6.2 min on 32 vCPUs (AMD EPYC).", "r²SCAN+U single point with independent-particle optics, 2 runs (40 atoms, 90 k-points, spin-polarised): 2.3 min (1 k-point for the optics, 86 empty bands) and 76 min (143 empty bands) on 16 vCPUs (AMD EPYC).", "Together these used 25 vCPU-hours."]}}